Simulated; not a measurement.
{"step": "MoOI2* → MoI2* + O*", "face": "Mo(111)", "about": "Part of a network of reactions for the thermal atomic layer deposition of Mo on itself. The slab was cut from the crystal at rev-vdW-DF2's lattice (a = 3.149 Å), and is 9.7 Å thick, with its lowest 50% of atoms held. In rev-vdW-DF2 its surface energy is 8% above that of the lowest face that was tried, (110). In rev-vdW-DF2's tests of this slab with Cl, CO and an adatom, a finer k-mesh than the energies' moved an energy of adsorption by up to 0.03 eV (1.5%), a wider cell (where the site was the same) by 0.010 eV (0.6%), and more held layers by 0.06 eV (3.7%), where the percentages are of those energies' mean size.", "method": "Plane-wave PAW DFT in our DFT code. rev-vdW-DF2 made the structures and vibrations, from starts that learned potentials proposed, and r²SCAN+rVV10, optB88-vdW and RPBE are single points on those structures. optB88-vdW is close kin to rev-vdW-DF2, so their agreement shows little, and RPBE has no dispersion, so it binds large fragments too weakly. A star marks what is adsorbed. Each fragment is alone in its cell on a clean face, where a film that grows is crowded and rough. Energies are electronic, with no zero-point energy unless they say so. The slab is Mo84, with its lowest 42 atoms held, in a cell of 1.20 nm² by 25 Å, with a dipole correction. Its k-mesh is 2×2 shifted for structures and 3×3 shifted for energies, which are extrapolated from a Gaussian smearing of 0.2 eV. Each energy had a search for lower electronic states. rev-vdW-DF2's also tested for a magnet, and the other methods have spin only where it found one. Wavenumbers are with the slab held still, so by the reduced mass the stretch of a bond to one of its atoms is too low, by up to about half where that atom is much the lighter. Reactants and products are each at their lowest found, and apart, from runs that aren't among those timed here. Atoms count as bonded within 1.22 times the sum of their covalent radii plus 0.1 Å, and hollows of different stacking aren't told apart.", "search": "The learned potential PET-MAD began 18 scans and 40 guesses with the bonds half made, and refined the lowest, which it also tried at 24 other places. Another learned potential climbed from 32 copies of the lowest tops. DFT tried 2 of the lowest paths, and a lower one may exist. Moves between sites and conformers are taken to be faster than the step. One calculator jumped between all these structures, which is the likely cause of any warning on its trajectory's energy.", "known_errors": ["Against 15 barriers of small molecules on Ru, Rh, Ir and NiAl, derived from measurements (three are those of functionals that match molecular beams, one of them RPBE), the mean absolute error was 0.41 eV (46% of the mean size) in rev-vdW-DF2, 0.50 (55%) in r²SCAN+rVV10, 0.35 (39%) in optB88-vdW and 0.16 (18%) in RPBE. On average rev-vdW-DF2 put the 7 from the gas 0.56 eV (77%) too low, the 5 splittings on the surface 0.29 eV (31%) too low and the 3 recombinations 0.28 eV (22%) too high. In rev-vdW-DF2, 29 differences between them of over 0.2 eV (0.87 on average) were 58% off, and 86% had the right sign. So rev-vdW-DF2 missed our pass mark (0.2 eV and 25%, with differences under 50% off and 85% right in sign). RPBE met it. Trends between faces are barely tested. No measured case had a halogen, a precursor or a large ligand, or was on Mo or a silicide.", "In all 26 whole reactions that were checked against tabulated enthalpies (of metal halides, carbonyls and RuO₄), all four methods put the way from the gaseous precursor to the film too far uphill, by a mean 1.6 to 1.9 eV a molecule (47% to 57% of the mean size). Their spread doesn't show this error, and how it's shared among the steps is unknown.", "A random 162 steps were searched again on PET-MAD alone, about three times as hard and from another seed. In rev-vdW-DF2 its top was over 0.1 eV lower (about 14% of a typical barrier) in 24, and that much higher in 11. Only 10 of the lower ones were converged saddles that lead to the products, and those were at most 0.5 eV lower.", "As a test of the program alone, VASP made r²SCAN+rVV10 single points on the same structures for 1099 steps of smaller fragments without spin. Its barriers differed from our DFT code's by a mean 0.004 eV (0.6% of their mean size), and by at most 0.03."], "outcome": "The top is a saddle that was converged on DFT's forces, with a negative curvature along its mode. DFT relaxations from its two sides gave the structures before and after it. Those could stop at 0.05 eV/Å, so either may be a shelf and no true minimum.", "top_above_the_reactants_eV": {"rev-vdW-DF2": 0.7, "r²SCAN+rVV10": 0.79, "optB88-vdW": 0.69, "RPBE": 0.63, "range": "0.16 eV, 23% of their mean size (0.10 eV without RPBE)"}, "reaction_energy_eV": {"rev-vdW-DF2": 0.08, "r²SCAN+rVV10": 0.08, "optB88-vdW": 0.11, "RPBE": 0.14, "range": "0.06 eV, 59% of their mean size (0.03 eV without RPBE)", "signs": "agree"}, "rates": {"about": "By transition-state theory, at kT/h over the highest in free energy of the top and the two sides, with no tunnelling, diffusion or count of equivalent paths. Where two fragments meet, a constant is per site, and is to be multiplied by both coverages. The adsorbate's atoms vibrate harmonically on a rigid slab, with imaginary modes and those under 50 cm⁻¹ raised to that, which understates the entropy of what is loosely bound.", "°C": [200, 300, 400], "forward": {"rev-vdW-DF2_zero_point_change_to_the_top_eV": -0.02, "rev-vdW-DF2_prefactor_over_the_top_at_300_°C_per_s": "8.8e+12", "log10_rate_constant_per_s": {"rev-vdW-DF2": [5.7, 7.0, 7.9], "r²SCAN+rVV10": [4.8, 6.2, 7.3], "optB88-vdW": [5.8, 7.1, 8.0], "RPBE": [6.5, 7.6, 8.4], "range": [1.7, 1.4, 1.1], "range_without_RPBE": [1.0, 0.9, 0.7]}}, "backward": {"rev-vdW-DF2_zero_point_change_to_the_top_eV": -0.02, "rev-vdW-DF2_prefactor_over_the_top_at_300_°C_per_s": "6.0e+12", "log10_rate_constant_per_s": {"rev-vdW-DF2": [6.3, 7.5, 8.3], "r²SCAN+rVV10": [5.4, 6.7, 7.6], "optB88-vdW": [6.7, 7.8, 8.6], "RPBE": [7.8, 8.7, 9.3], "range": [2.4, 2.0, 1.7], "range_without_RPBE": [1.3, 1.1, 1.0]}}}, "in_rev-vdW-DF2": {"apart": {"MoOI2*": "Mo to 7 Mo; I to 3 Mo (×2); O to 2 Mo", "MoI2*": "Mo to 7 Mo; I to 3 Mo (×2)", "O*": "O to 4 Mo"}, "along_the_path": {"before": {"eV_against_the_top_on_the_structures_mesh": -0.57, "parting_Mo1–O4_Å": 2.05, "bonded": "Mo to 7 Mo; I to 3 Mo (×2); O to 2 Mo"}, "top": {"eV_against_the_top_on_the_structures_mesh": 0.0, "parting_Mo1–O4_Å": 2.99, "bonded": "Mo to 7 Mo; I to 3 Mo (×2); O to 2 Mo"}, "after": {"eV_against_the_top_on_the_structures_mesh": -0.42, "parting_Mo1–O4_Å": 3.68, "bonded": "Mo to 7 Mo; I to 3 Mo (×2); O to 4 Mo"}}, "at_the_top": {"bonds_to_the_slab_Å": {"Mo1–Mo(s)": [2.42, 2.71, 2.77, 2.77, 2.98, 2.98, 3.0], "I2–Mo(s)": [2.89, 2.9, 3.36], "I3–Mo(s)": [2.85, 2.92, 3.32], "O4–Mo(s)": [2.02, 2.03]}, "own_bonds_Å": {"Mo1–I2": 2.96, "Mo1–I3": 2.97}, "bader_charge_e": -1.77, "bader_charges_e": {"Mo1": 0.16, "I2": -0.43, "I3": -0.43, "O4": -1.06}, "work_function_eV": {"clean": 4.27, "with_it": 4.22}, "d_band_centre_of_the_bonded_atoms_when_clean_eV": -0.15, "largest_move_of_a_slab_atom_Å": 0.26, "wavenumbers_cm-1": "128i 42 47 52 57 104 107 129 147 214 250 505", "structure_Å": "Mo1 0.00 0.00 0.85; I2 1.49 -2.21 2.14; I3 -2.68 -0.08 2.12; O4 1.13 2.76 1.07; Mo(s) 0.01 0.04 -1.57; Mo(s) 0.83 -2.42 -0.67; Mo(s) 1.75 1.92 -0.67; Mo(s) -2.52 0.58 -0.65; Mo(s) 2.63 -0.48 0.10; Mo(s) -1.71 -1.97 0.11; Mo(s) -0.66 2.60 0.14; Mo(s) 1.69 -4.83 0.05; Mo(s) -5.05 1.03 0.07"}}, "doubts": ["Some of these results are doubtful; see the notes after them."], "notes_on_the_results": {"doubts": ["MoOI2* is 0.10 eV higher in rev-vdW-DF2 in the lowest pose found with no bond past the usual limit."]}, "run_times": ["a search for a fragment's poses with the learned potential PET-MAD (88 atoms): 334 s on 16 vCPUs (AMD EPYC).", "a search for a step's saddles with the learned potential PET-MAD (88 atoms): 1,542 s on 16 vCPUs (AMD EPYC).", "rev-vdW-DF2 search for a saddle and its ends in our DFT code, with the learned potential PET-MAD choosing the steps (88 atoms): 1,002 s on 16 vCPUs (AMD EPYC).", "rev-vdW-DF2 relaxation of a slab in our DFT code (84 atoms): 71 s on 16 vCPUs (Intel Xeon).", "rev-vdW-DF2 single point on a slab in our DFT code, with a search for lower electronic states, 3 runs (84 to 88 atoms): 55 to 929 s each on 16 vCPUs (AMD EPYC, Intel Xeon).", "r²SCAN+rVV10 single point on a slab in our DFT code, with a search for lower electronic states, 2 runs (84 to 88 atoms): 183 to 202 s each on 16 vCPUs (AMD EPYC).", "optB88-vdW single point on a slab in our DFT code, with a search for lower electronic states, 2 runs (84 to 88 atoms): 81 to 124 s each on 16 vCPUs (AMD EPYC, Intel Xeon).", "RPBE single point on a slab in our DFT code, with a search for lower electronic states, 2 runs (84 to 88 atoms): 80 to 168 s each on 16 vCPUs (AMD EPYC, Intel Xeon).", "searches for saddles and their ends with a learned potential, and not DFT (88 atoms): 23 s on one shared H100.", "rev-vdW-DF2 force constants of an adsorbate by finite differences in our DFT code (88 atoms): 611 s on 16 vCPUs (AMD EPYC)."]}